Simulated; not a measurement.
{"material": "amorphous SiO₂/largely crystalline HfO₂ with an oxide layer of 75% U and 25% Te", "family": "dipole layers between amorphous silica and largely crystalline hafnia", "design": {"dopant": "Te", "codopant": "U", "share": 75}, "added_cations_1e14_per_cm2": {"Te": 1.81, "U": 5.44}, "method": "Learned potentials made this structure. NEP89 quenched the two films, and PET-MAD relaxed them, and then, with every mass set to 25 u, melted the middle of the stack at 5000 K, held it at 3200 K for 4.5 ps, cooled it to 1400 K in 9 ps and then to 100 K, and relaxed it. r²SCAN at 500 eV (PAW, Γ point, dipole correction) then relaxed it for up to 12 steps, towards 0.12 eV/Å. Atoms tagged 0 stayed where the potentials put them, and those tagged 2 moved as one body. The undoped stacks' and crystalline oxides' values were calculated beforehand in the DFT code, with the same PAW files. A threshold shift is the vacuum step of a blank, which is the same stack with a layer of HfO₂, less this stack's.", "check_against_measurements": "This method missed its check: for six elements, differences between mean shifts were 0.32 V off, where 0.25 was allowed and predicting no change gives 0.44. That supports a large change's direction, and not its size. The other quantities are unchecked. No measured shift was compared for Te. No measured shift was compared for U.", "limits": "There is no silicon channel, gate metal or fixed charge, and the layer was put at the interface by hand. The potentials have no explicit long-range electrostatics. PET-MAD's energies favour large dipoles more than r²SCAN's do, so it probably exaggerates differences between layers. The slab's free faces can set its gap. The melt's height is fixed by an assumed volume for each oxide, which the added thickness mostly repeats.", "note": "This is one small glass. Its step scatters from glass to glass by 0.6 to 1.2 V, depending on the layer, so only the mean of many is a prediction. A state's shares are as the DFT code divides it among the atoms, and another division would give other shares.", "zero_of_the_shifts": "The blank only adds HfO₂ to HfO₂, which should shift nothing, yet its vacuum step lies 0.26 ± 0.05 V from that of the stack with no layer, for an unknown cause. So the zero of these shifts is unsure by about that much, and those from the blank were mostly more negative than the measured ones.", "threshold_shift_of_all_cells_V": {"mean": -0.305, "standard_error": 0.071, "cells": 121, "mean_from_the_stack_with_no_layer": -0.029}, "r2SCAN": {"vacuum_step_hafnia_less_silica_eV": -0.586, "slab_gap_eV": 1.376, "highest_filled_state_shares": {"O": 0.95, "Si": 0.0, "Hf": 0.05, "U": 0.0, "Te": 0.0}, "lowest_empty_state_shares": {"O": 0.08, "Si": 0.0, "Hf": 0.0, "U": 0.91, "Te": 0.0}, "threshold_shift_V": -0.704, "largest_force_left_eV_per_angstrom": 0.881, "dopants": {"Te": {"effective_coordination_number": 3.12, "oxygen_bond_angstrom": 1.925, "share_of_its_oxygens_on_Si": 0.0, "share_of_its_oxygens_on_Hf": 0.71}, "U": {"effective_coordination_number": 4.45, "oxygen_bond_angstrom": 2.002, "share_of_its_oxygens_on_Si": 0.18, "share_of_its_oxygens_on_Hf": 0.39}}, "Si_O_Si_bridges": 45, "oxygens_on_one_Si": 6, "O_O_bonds": 0}, "structure_from_the_learned_potentials": {"cell_angstrom": [10.5, 10.5, 30.0], "elements": "O O O Si O Si Si Si Si O O O Si O O Si O O Si O Si O O Si O Si O Si O Si O O O O O Si O O Si O Si O O O O O O Si O O O O O O O Si O Si Si Si Si O Si O O O O O Si O O O O Hf O Hf Hf O O O O O O O O O Hf Hf O O O Hf O Hf O O O O Hf O Hf O O O Hf O Hf Hf O O O O Hf Hf Hf O Hf Hf O Hf O O O Hf Hf Hf O O O Hf O Hf O O O O O O O O Hf O O O O O U O O O U Te U U O O O O O O O O U O Te O U O O O O O O O", "tags": "101001111001011111000011000010001111110101010010000100011110101101010100221221221222211121211122222122112111212212211112111122121221112121111222111111111111111111111111111111", "positions_angstrom": [[3.344, 5.573, 9.317], [8.64, 5.703, 7.386], [2.019, 9.751, 9.046], [5.654, 4.928, 6.577], [6.681, 10.021, 8.686], [5.4, 0.445, 8.614], [1.465, 4.981, 11.766], [3.828, 6.478, 10.547], [1.877, 4.942, 9.033], [6.353, 4.644, 8.023], [8.553, 8.902, 7.268], [1.896, 3.982, 12.951], [1.719, 0.686, 8.367], [8.971, 1.924, 10.735], [3.886, 3.377, 14.728], [10.014, 0.744, 10.391], [4.942, 1.128, 10.012], [10.416, 0.118, 11.86], [2.967, 1.622, 5.798], [2.766, 3.223, 5.487], [8.082, 9.222, 8.766], [2.188, 3.916, 7.856], [7.566, 7.868, 9.55], [3.035, 2.904, 13.414], [8.873, 7.211, 5.239], [7.969, 4.474, 8.233], [9.904, 9.843, 5.227], [2.728, 4.519, 6.441], [10.428, 5.534, 11.724], [0.227, 0.651, 5.768], [0.451, 7.987, 6.609], [4.494, 1.259, 5.305], [8.466, 4.003, 12.283], [9.247, 10.056, 9.547], [8.531, 4.664, 9.746], [3.251, 8.758, 8.745], [0.863, 1.336, 9.637], [0.441, 4.071, 16.503], [8.563, 2.838, 5.845], [4.007, 2.551, 12.154], [8.208, 5.837, 5.816], [6.577, 2.338, 11.675], [2.876, 1.287, 7.392], [3.257, 8.427, 13.213], [8.455, 3.114, 7.459], [5.592, 3.574, 5.711], [2.686, 6.113, 11.684], [9.53, 8.482, 6.055], [0.432, 0.506, 7.384], [6.58, 5.996, 5.768], [1.726, 0.815, 5.106], [3.534, 8.07, 10.2], [4.114, 5.325, 6.702], [0.811, 6.047, 8.395], [7.326, 1.817, 5.43], [6.756, 7.269, 10.849], [4.372, 9.738, 8.152], [5.169, 1.553, 11.589], [6.172, 9.459, 12.931], [1.43, 6.865, 7.143], [8.139, 2.455, 12.043], [1.761, 5.754, 5.992], [8.882, 5.186, 11.287], [1.434, 4.165, 10.348], [8.563, 4.352, 5.16], [7.523, 6.509, 15.112], [5.712, 1.647, 7.544], [6.034, 8.413, 11.707], [5.797, 2.002, 5.973], [0.5, 8.017, 12.355], [2.737, 7.598, 7.773], [9.898, 2.016, 5.464], [8.291, 3.059, 23.08], [9.765, 10.058, 24.465], [3.392, 9.761, 15.683], [9.767, 3.058, 24.465], [1.928, 8.308, 23.362], [9.669, 8.372, 21.076], [0.561, 4.806, 24.833], [3.041, 6.558, 23.077], [6.975, 4.832, 21.207], [5.762, 6.56, 22.884], [8.62, 1.309, 24.894], [3.369, 4.808, 24.892], [8.289, 6.561, 23.081], [4.414, 4.686, 20.962], [5.558, 2.93, 20.768], [2.707, 8.384, 19.145], [0.56, 8.308, 24.836], [6.822, 8.056, 21.024], [5.761, 10.058, 22.884], [2.89, 1.356, 19.399], [1.63, 10.193, 19.197], [0.143, 6.575, 20.785], [0.514, 3.057, 22.877], [5.809, 1.307, 24.84], [3.043, 3.058, 23.077], [8.62, 8.31, 24.894], [4.515, 3.057, 24.467], [9.292, 10.117, 19.318], [7.178, 1.309, 23.369], [3.368, 1.309, 24.89], [6.966, 2.994, 19.255], [1.69, 8.31, 21.042], [7.18, 4.809, 23.367], [1.784, 3.13, 19.353], [5.643, 6.396, 20.78], [0.292, 10.091, 20.764], [0.512, 10.057, 22.878], [9.682, 4.624, 20.752], [0.512, 6.558, 22.878], [8.621, 4.81, 24.893], [8.159, 8.448, 19.572], [7.176, 8.309, 23.37], [1.93, 4.806, 23.362], [1.661, 4.875, 21.246], [2.934, 4.905, 19.602], [1.864, 0.649, 15.603], [9.056, 6.62, 19.45], [4.512, 10.057, 24.468], [3.953, 6.911, 19.771], [5.726, 4.454, 16.593], [5.53, 1.464, 17.042], [8.15, 4.709, 19.399], [1.929, 1.308, 23.361], [9.765, 6.558, 24.465], [6.803, 10.34, 18.969], [5.81, 4.807, 24.838], [8.405, 4.83, 17.391], [4.513, 6.556, 24.468], [5.764, 3.057, 22.883], [8.115, 1.312, 19.668], [7.63, 8.144, 17.652], [9.679, 1.429, 20.975], [3.367, 8.308, 24.89], [1.689, 1.29, 21.187], [0.56, 1.309, 24.833], [4.301, 1.44, 20.698], [2.066, 6.492, 15.101], [7.018, 1.48, 21.282], [0.408, 3.033, 20.806], [3.04, 10.058, 23.078], [8.289, 10.059, 23.081], [5.808, 8.308, 24.843], [6.508, 5.988, 18.928], [5.438, 6.29, 10.608], [1.211, 6.178, 16.807], [5.756, 8.94, 14.375], [4.08, 9.981, 18.645], [2.792, 0.103, 11.608], [1.775, 9.237, 12.097], [5.635, 10.113, 17.47], [3.972, 7.906, 15.114], [9.364, 10.336, 13.966], [9.482, 2.74, 18.668], [4.263, 3.246, 18.884], [7.771, 9.784, 12.827], [0.072, 1.377, 16.191], [2.948, 5.029, 17.46], [2.832, 1.776, 17.117], [2.327, 7.961, 17.285], [0.853, 9.841, 14.378], [6.923, 6.417, 16.814], [7.921, 6.444, 11.603], [9.467, 2.968, 16.691], [10.126, 7.058, 16.632], [4.266, 3.266, 16.788], [2.236, 1.619, 13.988], [8.623, 1.735, 13.406], [4.673, 6.324, 14.588], [1.386, 6.414, 19.163], [5.308, 0.274, 12.555], [8.467, 9.995, 15.508], [5.117, 7.57, 16.915]]}, "structure_after_r2SCAN": {"cell_angstrom": [10.5, 10.5, 30.0], "elements": "O O O Si O Si Si Si Si O O O Si O O Si O O Si O Si O O Si O Si O Si O Si O O O O O Si O O Si O Si O O O O O O Si O O O O O O O Si O Si Si Si Si O Si O O O O O Si O O O O Hf O Hf Hf O O O O O O O O O Hf Hf O O O Hf O Hf O O O O Hf O Hf O O O Hf O Hf Hf O O O O Hf Hf Hf O Hf Hf O Hf O O O Hf Hf Hf O O O Hf O Hf O O O O O O O O Hf O O O O O U O O O U Te U U O O O O O O O O U O Te O U O O O O O O O", "tags": "101001111001011111000011000010001111110101010010000100011110101101010100221221221222211121211122222122112111212212211112111122121221112121111222111111111111111111111111111111", "positions_angstrom": [[3.354, 5.579, 9.306], [8.64, 5.703, 7.386], [2.071, 9.767, 9.073], [5.654, 4.928, 6.577], [6.681, 10.021, 8.686], [5.391, 0.415, 8.567], [1.462, 4.963, 11.743], [3.838, 6.465, 10.551], [1.883, 4.948, 9.027], [6.353, 4.644, 8.023], [8.553, 8.902, 7.268], [1.874, 3.907, 12.88], [1.719, 0.686, 8.367], [8.994, 1.982, 10.643], [4.033, 3.531, 14.454], [10.016, 0.766, 10.391], [4.88, 1.038, 9.962], [10.477, 0.229, 11.869], [2.967, 1.622, 5.798], [2.766, 3.223, 5.487], [8.082, 9.222, 8.766], [2.188, 3.916, 7.856], [7.58, 7.835, 9.48], [3.112, 2.923, 13.257], [8.873, 7.211, 5.239], [7.969, 4.474, 8.233], [9.904, 9.843, 5.227], [2.728, 4.519, 6.441], [10.434, 5.525, 11.747], [0.227, 0.651, 5.768], [0.451, 7.987, 6.609], [4.494, 1.259, 5.305], [8.435, 4.038, 12.253], [9.236, 10.057, 9.574], [8.54, 4.688, 9.739], [3.277, 8.746, 8.728], [0.882, 1.33, 9.634], [0.561, 4.037, 15.982], [8.563, 2.838, 5.845], [4.05, 2.561, 11.989], [8.208, 5.837, 5.816], [6.564, 2.472, 11.356], [2.876, 1.287, 7.392], [3.377, 8.312, 13.049], [8.455, 3.114, 7.459], [5.592, 3.574, 5.711], [2.733, 6.028, 11.684], [9.53, 8.482, 6.055], [0.432, 0.506, 7.384], [6.58, 5.996, 5.768], [1.726, 0.815, 5.106], [3.538, 8.06, 10.188], [4.114, 5.325, 6.702], [0.811, 6.047, 8.395], [7.326, 1.817, 5.43], [6.786, 7.297, 10.808], [4.385, 9.699, 8.074], [5.225, 1.566, 11.471], [6.396, 9.498, 12.859], [1.43, 6.865, 7.143], [8.084, 2.52, 11.886], [1.761, 5.754, 5.992], [8.891, 5.224, 11.276], [1.415, 4.164, 10.322], [8.563, 4.352, 5.16], [7.982, 6.52, 14.814], [5.712, 1.647, 7.544], [6.128, 8.533, 11.586], [5.797, 2.002, 5.973], [0.643, 8.013, 11.872], [2.737, 7.598, 7.773], [9.898, 2.016, 5.464], [8.622, 3.025, 22.692], [10.096, 10.024, 24.077], [3.504, 9.763, 15.417], [10.098, 3.024, 24.077], [2.259, 8.274, 22.974], [9.954, 8.326, 20.663], [0.892, 4.772, 24.444], [3.372, 6.524, 22.689], [7.298, 4.816, 20.813], [6.093, 6.526, 22.495], [8.951, 1.276, 24.505], [3.7, 4.774, 24.503], [8.62, 6.527, 22.693], [4.73, 4.646, 20.593], [5.884, 2.888, 20.399], [3.02, 8.347, 18.748], [0.891, 8.275, 24.447], [7.144, 8.015, 20.604], [6.092, 10.024, 22.496], [3.184, 1.294, 19.063], [1.898, 10.143, 18.782], [0.434, 6.544, 20.402], [0.845, 3.024, 22.489], [6.14, 1.274, 24.452], [3.374, 3.024, 22.688], [8.951, 8.276, 24.506], [4.846, 3.023, 24.079], [9.578, 10.047, 18.903], [7.509, 1.276, 22.981], [3.698, 1.275, 24.502], [7.259, 2.977, 18.863], [1.989, 8.282, 20.631], [7.51, 4.775, 22.979], [2.096, 3.094, 19.016], [5.942, 6.375, 20.397], [0.572, 10.038, 20.364], [0.843, 10.023, 22.49], [9.987, 4.558, 20.277], [0.843, 6.525, 22.49], [8.952, 4.777, 24.504], [8.444, 8.377, 19.115], [7.507, 8.276, 22.982], [2.261, 4.773, 22.974], [1.959, 4.859, 20.872], [3.235, 4.886, 19.268], [1.985, 0.56, 15.394], [9.389, 6.581, 19.011], [4.843, 10.024, 24.08], [4.226, 6.876, 19.436], [5.989, 4.31, 16.292], [5.728, 1.451, 16.703], [8.396, 4.72, 19.003], [2.26, 1.275, 22.973], [10.096, 6.525, 24.076], [7.089, 10.29, 18.544], [6.14, 4.774, 24.449], [8.637, 4.83, 16.948], [4.843, 6.523, 24.079], [6.095, 3.024, 22.495], [8.408, 1.275, 19.214], [7.881, 8.05, 17.177], [9.998, 1.416, 20.476], [3.698, 8.274, 24.501], [1.992, 1.225, 20.806], [0.891, 1.275, 24.444], [4.61, 1.423, 20.341], [2.419, 6.37, 14.81], [7.36, 1.448, 20.868], [0.726, 3.004, 20.456], [3.371, 10.025, 22.689], [8.62, 10.025, 22.692], [6.139, 8.274, 24.454], [6.778, 5.977, 18.551], [5.451, 6.328, 10.635], [1.423, 6.076, 16.483], [5.887, 8.93, 14.263], [4.368, 9.971, 18.289], [2.964, 0.145, 11.694], [1.852, 9.29, 11.925], [5.904, 10.093, 17.071], [4.09, 7.861, 14.898], [9.434, 10.553, 14.055], [9.675, 2.665, 18.07], [4.558, 3.22, 18.521], [8.034, 9.569, 12.87], [0.068, 1.285, 15.54], [3.158, 4.946, 17.111], [2.988, 1.747, 16.819], [2.558, 7.87, 16.897], [0.92, 9.755, 14.143], [6.94, 6.444, 16.299], [7.945, 6.491, 11.585], [9.446, 3.179, 16.22], [10.465, 7.093, 16.178], [4.463, 3.205, 16.464], [2.443, 1.612, 13.893], [8.413, 1.73, 13.259], [5.222, 6.357, 14.632], [1.684, 6.379, 18.788], [5.633, 0.394, 12.516], [8.226, 10.448, 15.454], [5.246, 7.645, 16.774]]}, "run_times": ["melt and quench of 2 cells with the learned potential PET-MAD, 64 runs (174 atoms): 2,227 to 6,177 s each on 4 vCPUs (AMD EPYC, Intel Xeon).", "r²SCAN relaxation, 127 runs (174 atoms): 573 to 6,241 s each on 16 vCPUs (AMD EPYC, Intel Xeon).", "HSE06 single point, 4 runs (174 atoms): 844 to 1,177 s each on 16 vCPUs (AMD EPYC)."]}